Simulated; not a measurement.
{"step": "Ti(CH3)2Cp2* + H* → Ti(CH3)2(Cp)* + CpH*", "abbreviations": {"CpH": "cyclopentadiene, C5H6", "Cp": "cyclopentadienyl, C5H5"}, "face": "C54-TiSi₂(111)", "about": "Part of a network of reactions for the thermal atomic layer deposition of TiSi2 on itself. The slab was cut from the crystal at rev-vdW-DF2's lattice (a = 4.805, b = 8.267, c = 8.541 Å), and is 6.9 Å thick, with its lowest 42% of atoms held and Si outermost. In rev-vdW-DF2 it had the lowest surface energy of 26 endings of 9 low-index faces that aren't polar, each in its smallest cell, at chemical potentials midway between those of the film's equilibria with its two neighbouring solids. In rev-vdW-DF2's tests of this slab with Cl, CO and an adatom, a finer k-mesh than the energies' moved an energy of adsorption by up to 0.01 eV (1.1%), a wider cell (where the site was the same) by 0.006 eV (0.5%), and more held layers by 0.04 eV (3.5%), where the percentages are of those energies' mean size. The film is taken to be this form of the crystal, though it may grow in another, or be amorphous.", "method": "Plane-wave PAW DFT in our DFT code. rev-vdW-DF2 made the structures and vibrations, from starts that learned potentials proposed, and r²SCAN+rVV10, optB88-vdW and RPBE are single points on those structures. optB88-vdW is close kin to rev-vdW-DF2, so their agreement shows little, and RPBE has no dispersion, so it binds large fragments too weakly. A star marks what is adsorbed. Each fragment is alone in its cell on a clean face, where a film that grows is crowded and rough. Energies are electronic, with no zero-point energy unless they say so. The slab is Ti32Si64, with its lowest 40 atoms held, in a cell of 1.82 nm² by 27.5 Å, with a dipole correction. Its k-mesh is 2×2 shifted for structures and 2×2 shifted for energies, which are extrapolated from a Gaussian smearing of 0.2 eV. Each energy had a search for lower electronic states. rev-vdW-DF2's also tested for a magnet, and the other methods have spin only where it found one. Wavenumbers are with the slab held still, so by the reduced mass the stretch of a bond to one of its atoms is too low, by up to about half where that atom is much the lighter. Reactants and products are each at their lowest found, and apart, from runs that aren't among those timed here. For a metal complex that any cycle doses, a whole silane, H2, O2, O3 and N2O, that is only among the forms in which it lands from the gas. Atoms count as bonded within 1.22 times the sum of their covalent radii plus 0.1 Å, and hollows of different stacking aren't told apart.", "search": "The learned potential PET-MAD began 64 scans, and refined the lowest. Another learned potential climbed from 32 copies of the lowest tops. DFT tried 3 of the lowest paths, and a lower one may exist. Moves between sites and conformers are taken to be faster than the step. One calculator jumped between all these structures, which is the likely cause of any warning on its trajectory's energy.", "known_errors": ["Against 15 barriers of small molecules on Ru, Rh, Ir and NiAl, derived from measurements (three are those of functionals that match molecular beams, one of them RPBE), the mean absolute error was 0.41 eV (46% of the mean size) in rev-vdW-DF2, 0.50 (55%) in r²SCAN+rVV10, 0.35 (39%) in optB88-vdW and 0.16 (18%) in RPBE. On average rev-vdW-DF2 put the 7 from the gas 0.56 eV (77%) too low, the 5 splittings on the surface 0.29 eV (31%) too low and the 3 recombinations 0.28 eV (22%) too high. In rev-vdW-DF2, 29 differences between them of over 0.2 eV (0.87 on average) were 58% off, and 86% had the right sign. So rev-vdW-DF2 missed our pass mark (0.2 eV and 25%, with differences under 50% off and 85% right in sign). RPBE met it. Trends between faces are barely tested. No measured case had a halogen, a precursor or a large ligand, or was on Mo or a silicide.", "In all 26 whole reactions that were checked against tabulated enthalpies (of metal halides, carbonyls and RuO₄), all four methods put the way from the gaseous precursor to the film too far uphill, by a mean 1.6 to 1.9 eV a molecule (47% to 57% of the mean size). Their spread doesn't show this error, and how it's shared among the steps is unknown.", "A random 162 steps were searched again on PET-MAD alone, about three times as hard and from another seed. In rev-vdW-DF2 its top was over 0.1 eV lower (about 14% of a typical barrier) in 24, and that much higher in 11. Only 10 of the lower ones were converged saddles that lead to the products, and those were at most 0.5 eV lower.", "As a test of the program alone, VASP made r²SCAN+rVV10 single points on the same structures for 1099 steps of smaller fragments without spin. Its barriers differed from our DFT code's by a mean 0.004 eV (0.6% of their mean size), and by at most 0.03."], "outcome": "On the lowest proposed path DFT couldn't converge this step's saddle, so the barrier is only an estimate, which may be too high or too low. The top is no stationary point: DFT relaxed it with its reacting coordinates held where PET-MAD's path was highest, and with springs on any other bond within the adsorbate that was about to part. Its distances from the slab were held too, as a first relaxation slid away from that point or was otherwise unsound. ", "reaction_energy_eV": {"rev-vdW-DF2": 0.09, "r²SCAN+rVV10": 0.21, "optB88-vdW": 0.16, "RPBE": 0.47, "range": "0.38 eV, 163% of their mean size (0.12 eV without RPBE)", "signs": "agree"}, "in_rev-vdW-DF2": {"apart": {"Ti(CH3)2Cp2*": "no bond to the slab", "H*": "H to 1 Si and 1 Ti", "Ti(CH3)2(Cp)*": "Ti to 2 Si and 1 Ti; C to 1 Si", "CpH*": "C to 1 Si (×2)"}, "at_the_top": {"bonds_to_the_slab_Å": {"C18–Si(s)": [2.17], "H30–Si(s)": [1.59], "H30–Ti(s)": [1.98]}, "own_bonds_Å": {"Ti1–C2": 2.08, "Ti1–C6": 2.09, "C10–C12": 1.39, "C12–C14": 1.43, "C14–C16": 1.39, "C10–C18": 1.44, "C16–C18": 1.47, "Ti1–C20": 2.38, "Ti1–C22": 2.35, "C20–C22": 1.41, "Ti1–C24": 2.33, "C22–C24": 1.42, "Ti1–C26": 2.37, "C24–C26": 1.42, "Ti1–C28": 2.39, "C20–C28": 1.42, "C26–C28": 1.42}, "bader_charge_e": -0.83, "bader_charges_e": {"Ti1": 1.68, "C2": -0.42, "C6": -0.43, "C10": -0.06, "C12": -0.07, "C14": -0.04, "C16": -0.21, "C18": -0.36, "C20": -0.16, "C22": -0.12, "C24": -0.15, "C26": -0.12, "C28": -0.17}, "work_function_eV": {"clean": 4.68, "with_it": 4.06}, "d_band_centre_of_the_bonded_atoms_when_clean_eV": 1.13, "moment_of_the_cell_μB": 0.47, "largest_move_of_a_slab_atom_Å": 0.26, "wavenumbers_cm-1": "32i 42 51 52 59 74 80 93 115 134 150 168 188 196 204 206 234 241 264 306 354 355 399 438 449 525 560 565 577 588 593 616 708 755 793 800 800 805 815 832 832 853 883 891 893 899 963 993 1008 1018 1043 1054 1058 1059 1061 1096 1100 1108 1130 1207 1251 1291 1358 1362 1364 1365 1368 1380 1386 1391 1428 1430 1461 1510 2858 2885 2889 2959 2973 3014 3033 3044 3099 3107 3112 3123 3130 3131 3153 3159"}}, "notes": ["Ti(CH3)2Cp2* is taken as it lands from the gas, with no full bond from its Ti to the slab. A form with one may be much lower, and may be the one in which it lands on another face.", "Whatever has over nine atoms other than H is in a wider cell than the rest. Each energy is taken against its own cell's clean slab."], "run_times": ["a search for a fragment's poses with the learned potential PET-MAD (125 atoms): 930 s on 16 vCPUs (AMD EPYC).", "a search for a step's saddles with the learned potential PET-MAD (126 atoms): 5,192 s on 16 vCPUs (Intel Xeon).", "rev-vdW-DF2 search for a saddle and its ends in our DFT code, with the learned potential PET-MAD choosing the steps (126 atoms): 17,688 s on 16 vCPUs (Intel Xeon).", "rev-vdW-DF2 relaxation of a slab in our DFT code (96 atoms): 48 s on 16 vCPUs (AMD EPYC).", "rev-vdW-DF2 single point on a slab in our DFT code, with a search for lower electronic states, 3 runs (96 to 126 atoms): 40 to 256 s each on 16 vCPUs (AMD EPYC, Intel Xeon).", "r²SCAN+rVV10 single point on a slab in our DFT code, with a search for lower electronic states, 2 runs (96 to 126 atoms): 135 to 251 s each on 16 vCPUs (AMD EPYC).", "optB88-vdW single point on a slab in our DFT code, with a search for lower electronic states, 2 runs (96 to 126 atoms): 49 to 237 s each on 16 vCPUs (AMD EPYC, Intel Xeon).", "RPBE single point on a slab in our DFT code, with a search for lower electronic states, 2 runs (96 to 126 atoms): 27 to 265 s each on 16 vCPUs (AMD EPYC, Intel Xeon).", "searches for saddles and their ends with a learned potential, and not DFT (126 atoms): 46 s on one shared H100.", "rev-vdW-DF2 relaxation of a held top in our DFT code, with the learned potential PET-MAD choosing the steps (126 atoms): 845 s on 16 vCPUs (Intel Xeon).", "rev-vdW-DF2 force constants of an adsorbate by finite differences in our DFT code, 5 runs (126 atoms): 1,297 to 2,479 s each on 16 vCPUs (AMD EPYC, Intel Xeon)."]}